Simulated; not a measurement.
{"material": "amorphous Hf₅₉Ta₂₂Al₁₉ oxide", "nominal_atomic_percent": {"Al": 6.3, "Hf": 19.57, "O": 66.83, "Ta": 7.3}, "how_its_cells_were_made": "The learned potential PET-MAD-S 1.6 cooled 6 melts of about 102 atoms (starting temperature 4200 to 4500 K) at 92 to 99 K/ps, with its pressure corrected to DFT's, to 45% of their starting temperature, and then to 300 K in a few ps. VASP, in r²SCAN+rVV10 without spin, then relaxed each glass's atoms and volume at 0 K. Springs kept the hot anions from pairing. So fast a quench leaves more disorder than a real glass has, and the composition may really crystallise or unmix.", "cell": "Number 2 of 6. One cell's values scatter about the glass's.", "atoms_in_the_cell": {"Al": 6, "Hf": 20, "O": 69, "Ta": 8}, "structure": {"method": "A learned potential's quench, last relaxed in r²SCAN+rVV10 by our DFT code.", "cubic_cell_side_angstrom": 10.735, "positions_angstrom": {"Al": [[10.31, 4.25, 9.32], [2.37, 5.86, 9.68], [9.94, 8.6, 6.36], [3.55, 10.53, 2.1], [8.96, 2.69, 1.36], [10.51, 10.03, 3.89]], "Hf": [[4.32, 8.18, 10.38], [6.89, 5.64, 10.05], [1.85, 9.2, 7.87], [7.43, 10.66, 6.46], [5.78, 2.11, 3.11], [4.53, 5.58, 4.9], [8.7, 7.32, 1.37], [9.17, 8.98, 9.46], [4.58, 2.84, 0.24], [2.46, 2.78, 7.94], [1.42, 6.06, 6.89], [9.88, 6.48, 4.33], [7.14, 4.89, 3.08], [6.36, 8.06, 3.78], [8.53, 5.09, 6.98], [2.69, 0.85, 5.25], [4.72, 0.27, 8.66], [1.15, 7.94, 1.51], [1.55, 3.63, 4.16], [10.35, 1.19, 7.69]], "O": [[1.26, 10.13, 4.81], [7.18, 1.63, 5.18], [1.6, 1.89, 0.76], [9.22, 6.92, 6.26], [10.38, 6.72, 2.33], [6.18, 6.96, 5.73], [8.54, 4.75, 4.86], [5.66, 9.75, 7.16], [9.85, 1.24, 1.54], [1.47, 4.62, 2.3], [2.63, 7.14, 0.29], [1.76, 7.77, 3.37], [6.21, 1.41, 7.66], [10.72, 10.71, 9.76], [1.96, 1.77, 3.66], [2.47, 4.78, 8.16], [5.41, 6.59, 0.07], [10.32, 8.11, 0.18], [5.66, 3.64, 1.79], [3.17, 9.58, 6.4], [7.88, 5.43, 1.15], [3.07, 4.28, 10.7], [6.0, 3.84, 4.5], [10.41, 5.18, 7.77], [0.65, 5.36, 5.11], [9.83, 8.53, 4.53], [9.71, 2.58, 6.34], [5.83, 9.5, 9.78], [5.85, 1.2, 10.21], [8.09, 7.35, 10.15], [3.32, 4.44, 4.0], [9.56, 0.75, 4.12], [10.13, 3.66, 0.44], [4.24, 1.44, 1.78], [7.12, 3.54, 7.14], [3.54, 1.87, 9.43], [1.49, 0.55, 7.43], [8.29, 10.17, 0.07], [5.85, 3.83, 9.66], [8.49, 1.1, 8.46], [1.05, 8.01, 6.18], [7.09, 9.45, 4.96], [3.49, 10.18, 3.81], [3.07, 6.67, 5.81], [4.78, 7.45, 8.43], [0.79, 5.26, 10.21], [7.87, 2.43, 0.07], [4.6, 1.71, 4.69], [4.53, 4.2, 6.56], [1.87, 2.8, 6.03], [7.9, 8.86, 7.78], [8.53, 4.17, 9.04], [2.15, 9.91, 1.17], [7.17, 6.2, 8.07], [3.93, 1.54, 6.99], [7.91, 2.9, 2.83], [6.71, 0.56, 2.28], [4.74, 9.42, 1.31], [10.32, 3.3, 3.5], [5.63, 6.1, 3.22], [0.52, 2.77, 8.77], [3.26, 9.67, 9.24], [8.04, 6.78, 3.38], [10.56, 8.79, 8.07], [9.48, 10.41, 6.47], [4.42, 7.93, 4.18], [7.16, 8.62, 1.88], [2.01, 7.22, 8.53], [10.69, 9.65, 2.18]], "Ta": [[9.04, 2.44, 4.55], [6.22, 7.86, 7.38], [5.53, 2.69, 6.19], [0.49, 0.32, 0.8], [2.71, 8.51, 4.81], [6.59, 10.23, 0.77], [1.31, 3.79, 0.75], [7.3, 2.52, 9.05]]}}, "density": {"method": "The volume that VASP's r²SCAN+rVV10 gave after the learned potential's quench.", "known_error": "It was 4% from the measured density (root mean square) in 45 oxide glasses and dense films.", "g_per_cm3": 8.43}, "thermal_conductivity": {"method": "Calculated by the harmonic theory of Allen and Feldman, in r²SCAN+rVV10 without spin, by our plane-wave PAW DFT code. That relaxed the cell's atoms again at its volume, to 0.003 eV/Å, and found its force constants by perturbation theory, at 500 eV and Γ. They were interpolated to 4×4×4 wavevectors, with the long-ranged forces of the Born charges. A mode's diffusivity sums its couplings to the others by the heat flux, and we gave that sum's delta function a Gaussian's standard deviation of 1.2 meV, which is four spacings of the lower half of the modes. The modes have Bose–Einstein statistics, and the structure is frozen at every temperature. Anharmonicity, the long free paths of sound waves, any electrons' heat and a film's interfaces are left out.", "known_error": "It usually reads low, and it failed its check on films. For about 55 bulk oxide glasses at room temperature, it gave a median 0.8 of the measured value, and 0.65 to 1.1 for eight in ten. About a quarter of those were measured as diffusivities, which we multiplied by our own heat capacities. For 19 oxide and nitride films the median was 0.8 too, but that range was 0.5 to 1.6, and it predicted the changes between one laboratory's films no better than assuming none. In–Zn and In–Ga–Zn oxides read 0.45 to 0.75, and no oxide of Hf or Zr could be checked. Other temperatures are nearly unchecked, and the cold values can be much lower still, as Si₃N₄'s was at 100 K.", "at_300_k_w_per_m_k": 0.824, "along_x_y_and_z_at_300_k_w_per_m_k": [0.857, 0.786, 0.83], "by_temperature_w_per_m_k": {"100 K": 0.388, "150 K": 0.543, "200 K": 0.665, "250 K": 0.757, "300 K": 0.824, "400 K": 0.911, "500 K": 0.96, "600 K": 0.99}}, "dielectric_response": {"method": "Perturbation theory in r²SCAN+rVV10 by our DFT code, on a shifted 2×2×2 mesh, with the ions' part from the harmonic modes at Γ. One soft mode can dominate that part in a cell.", "known_error": "These weren't themselves checked against measurements. In 356 oxide cells both constants were a median 2% above those of a method in VASP, whose static constant erred by about 25% against measured oxides. That one was 1.6 to 1.8 times too high for five of nine films with much La or Zr, and only 0.4 to 0.6 of the four highest measured constants, those of Nb₂O₅, SrTa₂O₆, LaLuO₃ and a bismuth borate.", "electronic_dielectric_constant": 4.22, "static_dielectric_constant": 18.1, "mean_born_charges_e": {"Al": 3.22, "Hf": 5.06, "O": -2.39, "Ta": 5.53}}, "run_times": ["r²SCAN+rVV10 relaxation, perturbation theory with a field and Allen–Feldman sums in our DFT code (103 atoms): 812 s on 16 vCPUs (AMD EPYC)."]}